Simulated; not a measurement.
{"formula": "DyRu2SiC", "space_group": "Cmcm", "property": "Mössbauer parameters", "of": {"nucleus": "99Ru"}, "method": {"name": "r²SCAN", "program": "our DFT code", "known_error": "In our tests its isomer shifts missed 11 measured ones by 0.06 mm/s on average, of a range of 1.9."}, "notes": ["The parameters are for atoms at rest. Velocities are for the γ ray of 89.4 keV. The coupling is eQVzz, for the excited level's tabulated quadrupole moment Q of +231 mb (Stone, IAEA, INDC(NDS)-0833, 2021).", "The isomer shift is against Ru metal, from the density at the nucleus by a straight line that is fitted to the measured shifts of 11 sites. Four of those are complex ions, which we calculated in salts of our own choice. We haven't compared this nucleus's calculated couplings with measured ones. Any hyperfine field from the 4f moments of Dy is left out.", "The remaining notes are on the crystal's structure and ground state.", "Dy is calculated as trivalent, with its 4f electrons held in the core, so their moment and levels are left out. Its PAW file is pslibrary's, regenerated with an added f projector that was set by agreement with VASP."], "structure": {"cell": {"a": 3.794, "b": 11.046, "c": 7.105}, "sites": [["Dy", "4c", 0, 0.452, 0.25], ["Ru", "8f", 0, 0.164, 0.0568], ["Si", "4c", 0, 0.7306, 0.25], ["C", "4a", 0, 0, 0]], "relaxed_in": "r²SCAN", "starting_structure": "a calculated one from the Materials Project"}, "values": {"sites": {"Ru": {"isomer_shift_mm_per_s": -0.11, "quadrupole_coupling_mm_per_s": -0.65, "Vzz_1e21_V_per_m2": -8.37, "asymmetry": 0.5, "Vzz_axis": "at 78° to its shortest bond (to C)"}}}, "ground_state": {"method": "r²SCAN", "program": "our DFT code", "energy_above_hull_meV_per_atom": 0, "magnetic_order_without_4f_moments": "none"}, "notes_on_the_results": {"notes": ["By Löwdin's projections, Ru's d orbitals hold 7.30 electrons, and dxy + dx²−y² − (dxz + dyz)/2 − dz² is −0.16, with z along the axis of Vzz. These counts move charge from anions to cations, so they compare only between sites with like neighbours, and to about 0.03 electron. A positive imbalance makes Vzz more positive, but uneven p orbitals, which aren't counted, often outweigh it."]}, "run_times": {"this_property": ["Our DFT code, r²SCAN single point with electric field gradients, 2 runs (10 atoms): 12 s (1,344 k-points) and 20 s (2,688 k-points) on 16 vCPUs (AMD EPYC).", "Our DFT code, r²SCAN single point (10 atoms, 600 k-points): 37 s on 4 vCPUs (AMD EPYC).", "Together these used 11 vCPU-minutes."]}}